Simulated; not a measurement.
{"formula": "Ti6Ga2Al", "space_group": "P-62m", "property": "magnetic ground state among collinear orders", "method": {"name": "r²SCAN", "program": "dft", "known_error": "On metals with no moment on V to Ni or in an f shell in our tests, it told rightly whether a magnet has a net moment or is an antiferromagnet in 4 of 7, gave moments to 7 of 18 that have no magnetic order, and made weak magnets' moments several times too large. Its competing phases and elements may have used any of our builds. Put on one zero, their energies agreed within 0.13 meV per atom in nine of ten, but about one magnetic run in fifty ended in another state."}, "notes": ["The moments are spins alone, and a site's is that within a sphere whose radius is about 0.4 of its atom's shortest bond.", "A label such as Ti1 counts that element's sites, in the structure's order."], "caution": "Some of these results are doubtful; see the notes after them.", "values": {"magnetic_order": "antiferromagnetic", "kind_of_order_is_decided_in_this_method": true, "net_moment_μB_per_formula_unit": 0.0, "site_moments_μB": {"Ti1": [0.71, -0.71], "Ga": [0.03, -0.03]}, "list_of_orders": [{"order": "the ground state's order (spins opposed in all of the Ti1–Ti1 pairs at 3.18 Å and none at 3.61 Å)", "energy_meV_per_magnetic_atom": -17.1}, {"order": "spins opposed in all of the Ti1–Ti1 pairs at 3.18 Å and 2/3 at 3.61 Å (0.2 to 0.5 μB on Ti)", "energy_meV_per_magnetic_atom": -2.5}, {"order": "no moments", "energy_meV_per_magnetic_atom": 0}]}, "structure": {"cell": {"a": 7.357, "c": 3.218}, "sites": [["Ti", "3f", 0.2835, 0, 0], ["Ti", "3g", 0.614, 0, 0.5], ["Ga", "2c", "1/3", "2/3", 0], ["Al", "1b", 0, 0, 0.5]], "relaxed_in": "r²SCAN", "starting_structure": "a calculated one from the Alexandria database"}, "ground_state": {"method": "r²SCAN", "program": "dft", "energy_above_hull_meV_per_atom": 85}, "notes_on_the_results": {"notes": ["By their coarse meshes of k-points, the list's energies can be several meV off.", "Spins are opposed in all of the Ti1–Ti1 pairs at 3.22 Å and in none at 3.61 Å. The spins form alternating (001) layers, 3.2 Å apart. Only some starts reach its moments, and DFT often gives such a metal moments that the real one lacks, so this one's may not be real.", "This is the lowest state found from nine collinear starts. The list's distances and energies, per magnetic atom, are from rougher runs with fewer k-points, on the structure relaxed from parallel spins. With the two compared states relaxed and with the full k-points, this state lies 23 meV per magnetic atom below the state without moments. The atoms that count as magnetic here are half of the Ti."]}}